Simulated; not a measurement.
{"formula": "Co4Pt", "space_group": "Imma", "property": "magnetic ground state among collinear orders", "method": {"name": "r²SCAN", "program": "dft", "known_error": "On metals of V to Ni other than oxides and halides in our tests, it told rightly whether a magnet has a net moment or is an antiferromagnet in 82 of 96, made strong magnets' net moments 14% too large on average, and gave moments to 13 of 22 that have no magnetic order. Its competing phases and elements may have used any of our builds. Put on one zero, their energies agreed within 0.13 meV per atom in nine of ten, but about one magnetic run in fifty ended in another state."}, "notes": ["The moments are spins alone, and a site's is that within a sphere whose radius is about 0.4 of its atom's shortest bond.", "A label such as Co1 counts that element's sites, in the structure's order.", "The values with spin–orbit coupling rest on a further run, with no atom moved and the spins started along c. All the others leave it out.", "Moments that are too large can reverse the polarisation's sign, as they do in iron.", "r²SCAN puts the magnetic metals Cr, Fe and Co too low in energy beside many of their compounds, so one that has been made can seem unstable, most of all where that element is among its competing phases.", "In our tests r²SCAN made most magnetic metals' net moments too large, a few by over half. A weak moment can be several times too large, and even a large one may not be real."], "caution": "Some of these results are doubtful; see the notes after them.", "values": {"magnetic_order": "ferromagnetic", "kind_of_order_is_decided_in_this_method": true, "net_moment_μB_per_formula_unit": 8.01, "magnetisation_T": 1.57, "site_moments_μB": {"Co1": 2.09, "Co2": 2.04, "Co3": 2.03, "Pt": 0.35}, "spin_polarisation_at_fermi_level_percent": -59, "with_spin_orbit": {"sizes_of_spin_moments_μB": {"Co": 2.04, "Pt": 0.34}, "net_spin_moment_μB_per_formula_unit": 7.95}, "without_it_on_the_same_k_points": {"sizes_of_spin_moments_μB": {"Co": 2.04, "Pt": 0.34}, "net_spin_moment_μB_per_formula_unit": 7.97}, "list_of_orders": [{"order": "parallel spins", "energy_meV_per_magnetic_atom": 0}, {"order": "spins opposed in none of the Co3–Co3 pairs at 2.29 Å, 1/4 of the Co1–Co3 pairs at 2.40 Å, none of the Co2–Co3 pairs at 2.53 Å and half of the Co2–Co2 pairs at 3.66 Å", "energy_meV_per_magnetic_atom": 109}, {"order": "spins opposed in none of the Co3–Co3 pairs at 2.29 Å, all of the Co1–Co3 pairs at 2.40 Å, none of the Co2–Co3 pairs at 2.53 Å and none of the Co2–Co2 pairs at 3.66 Å", "energy_meV_per_magnetic_atom": 188}, {"order": "spins opposed in all of the Co3–Co3 pairs at 2.29 Å, none of the Co1–Co3 pairs at 2.40 Å, none of the Co2–Co3 pairs at 2.53 Å and none of the Co2–Co2 pairs at 3.66 Å", "energy_meV_per_magnetic_atom": 197}]}, "structure": {"cell": {"a": 3.917, "b": 5.07, "c": 11.961}, "sites": [["Co", "4a", 0, 0, 0], ["Co", "4e", 0, 0.25, 0.3895], ["Co", "8h", 0, 0.0155, 0.2003], ["Pt", "4e", 0, 0.25, 0.6067]], "relaxed_in": "r²SCAN", "starting_structure": "a calculated one from the Alexandria database"}, "ground_state": {"method": "r²SCAN", "program": "dft", "energy_above_hull_meV_per_atom": 50}, "notes_on_the_results": {"notes": ["By their coarse meshes of k-points, the list's energies can be several meV off.", "The polarisation is averaged over about 0.1 eV, and is negative since it favours the minority spin.", "In a separate calculation of its elastic constants at 0 K, a strain lowered the structure's energy, so it came out mechanically unstable. These values are for it undistorted.", "This is the lowest state found from 19 collinear starts. The list's distances and energies, per Co, are from rougher runs with fewer k-points, on the structure relaxed from parallel spins. With the two compared states relaxed and with the full k-points, the best other state lies 93 meV per Co higher. The list leaves out further states, from +217 up."]}}